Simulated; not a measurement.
{"formula": "Sc2Rh2Ga3Al", "space_group": "Cm", "property": "Bader charges", "method": {"name": "r²SCAN, with Bader's analysis of the density", "program": "our DFT code", "known_error": "In our tests on over 100 crystals, our DFT code's and VASP's mean charges of an element differed by 0.01 e in the median, and by about 0.3 e at most, in perchlorates, where our DFT code's match a calculation with all the electrons."}, "notes": ["Sites are numbered by element in the order of the structure's list, and are given only where an element's atoms differ by 0.05 e or more.", "A Bader charge is not an oxidation state: in a salt it's usually smaller, and in an alloy it also counts how the atoms share the space.", "Our own script averages the atoms' charges, and gives any maximum of the density on a bond between two like atoms of a non-metal or metalloid to those atoms.", "Electrons between the atoms, as in an electride, count as an atom's unless the density has a maximum there."], "structure": {"cell": {"a": 9.573, "b": 4.187, "c": 6.635, "beta": 90.34}, "sites": [["Sc", "2a", 0, 0, 0], ["Sc", "2a", 0.1544, 0, 0.505], ["Rh", "2a", 0.2788, 0, 0.0001], ["Rh", "2a", 0.8704, 0, 0.5035], ["Ga", "2a", 0.442, 0, 0.6988], ["Ga", "2a", 0.442, 0, 0.3012], ["Ga", "2a", 0.7086, 0, 0.8015], ["Al", "2a", 0.7184, 0, 0.1975]], "relaxed_in": "r²SCAN", "starting_structure": "a calculated one from the Open Quantum Materials Database"}, "values": {"mean_charges_e": {"Sc": 1.6, "Rh": -1.91, "Ga": -0.24, "Al": 1.34}, "charges_of_unlike_sites_e": {"Rh1": -2.07, "Rh2": -1.75, "Ga1": -0.14, "Ga2": -0.34, "Ga3": -0.23}, "mean_basin_volumes_Å3": {"Sc": 11.4, "Rh": 23.9, "Ga": 17.4, "Al": 10.0}}, "ground_state": {"method": "r²SCAN", "program": "our DFT code", "energy_above_hull_meV_per_atom": 103, "magnetic_order": "none"}, "run_times": {"this_property": ["Our DFT code, r²SCAN single point with Bader charges (8 atoms, 768 k-points): 29 s on 16 vCPUs (Intel Xeon)."]}}